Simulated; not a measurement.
{"formula": "Cs2Na2CeS4", "space_group": "C2/m", "property": "spin–orbit splittings at the band edges", "method": {"name": "r²SCAN with spin–orbit coupling", "program": "dft", "known_error": "In our tests on 11 semiconductors with no atom heavier than tellurium, r²SCAN's split-off energies were typically 5% under the measured ones (in Carrier and Wei, arXiv:cond-mat/0403409), while its gaps are usually too narrow, and its spin splittings have had only one test against measurement (Sakano et al., arXiv:1205.3005)."}, "notes": ["The bands, and so the gap, were made self-consistent with spin–orbit coupling, with no atom moved.", "The crystal has an inversion, which with time reversal keeps every level twofold, so no band's spins are split.", "Coordinates of k are in the reciprocal axes of the conventional cell.", "The remaining notes are on the crystal's structure and ground state.", "r²SCAN leaves the 4f electron of trivalent Ce at the Fermi level, which can make an insulator a metal. A partly filled 4f shell has several states in r²SCAN, and a calculation can end in one that is up to 0.1 eV per atom above the lowest.", "The gap in r²SCAN+rVV10 is typically 20 to 30% too narrow, by our tests."], "caution": "The crystal's structure or ground state is in some doubt; see the notes after the results.", "structure": {"cell": {"a": 15.926, "b": 4.331, "c": 7.988, "beta": 109.97}, "sites": [["Cs", "4i", 0.1368, 0, 0.5588], ["Na", "4i", 0.3207, 0, 0.0261], ["Ce", "2a", 0, 0, 0], ["S", "4i", 0.1823, 0, 0.1637], ["S", "4i", 0.4929, 0, 0.2205]], "relaxed_in": "r²SCAN+rVV10", "starting_structure": "a calculated one from the Alexandria database"}, "values": {"r²SCAN_gap_without_the_coupling_eV": 1.22, "r²SCAN_gap_with_the_coupling_eV": 1.11, "valence_top_at": "zone-boundary point k = (1, 0, −0.5)", "conduction_bottom_at": "zone-boundary point k = (0.5, 0.5, 0)", "valence_spin_splitting_meV": 0, "valence_spin_splitting_coefficient_α_eV_Å": 0, "conduction_spin_splitting_meV": 0, "conduction_spin_splitting_coefficient_α_eV_Å": 0}, "ground_state": {"method": "r²SCAN+rVV10", "program": "dft", "energy_above_hull_meV_per_atom": 35, "magnetic_order": "none"}, "notes_on_the_results": {"notes": ["Without the coupling, neither edge is a threefold level that lies clear of the other bands, so no split-off energy is given.", "The remaining notes are on the crystal's structure and ground state.", "Its Ce comes out tetravalent, with no moment, which is doubtful in a compound without N, O, F or Cl: in our tests Ce was trivalent in all 30 such compounds that had a gap and a measured structure, though most of their formulas ask for that. So the real crystal, if it exists, may have moments on Ce, and then a narrower gap or none, whatever the method's usual error."]}, "run_times": {"this_property": ["r²SCAN single point, 2 runs (9 atoms): 10 s (36 k-points) and 25 s (160 k-points) on 4 vCPUs (Intel Xeon).", "r²SCAN single point with band energies (9 atoms, 36 k-points, bands at 100 k-points): 4 s on 16 vCPUs (AMD EPYC).", "r²SCAN single point with band energies (9 atoms, 36 k-points, bands at 28 k-points): 17 s on 4 vCPUs (Intel Xeon).", "r²SCAN+SOC single point with band energies (9 atoms, 36 k-points, with a search for the band edges over many further k-points): 10 s on 16 vCPUs (Intel Xeon).", "Together these used 7.2 vCPU-minutes."]}}